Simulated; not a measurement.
{"material": "amorphous SiO₂/largely crystalline HfO₂ with an oxide layer of 75% Ga and 25% Nb", "family": "dipole layers between amorphous silica and largely crystalline hafnia", "design": {"dopant": "Nb", "codopant": "Ga", "share": 75}, "added_cations_1e14_per_cm2": {"Ga": 5.44, "Nb": 1.81}, "method": "Learned potentials made this structure. NEP89 quenched the two films, and PET-MAD relaxed them, and then, with every mass set to 25 u, melted the middle of the stack at 5000 K, held it at 3200 K for 4.5 ps, cooled it to 1400 K in 9 ps and then to 100 K, and relaxed it. r²SCAN at 500 eV (PAW, Γ point, dipole correction) then relaxed it for up to 12 steps, towards 0.12 eV/Å. Atoms tagged 0 stayed where the potentials put them, and those tagged 2 moved as one body. The undoped stacks' and crystalline oxides' values were calculated beforehand in the DFT code, with the same PAW files. A threshold shift is the vacuum step of a blank, which is the same stack with a layer of HfO₂, less this stack's.", "check_against_measurements": "This method missed its check: for six elements, differences between mean shifts were 0.32 V off, where 0.25 was allowed and predicting no change gives 0.44. That supports a large change's direction, and not its size. The other quantities are unchecked. No measured shift was compared for Ga. No measured shift was compared for Nb.", "limits": "There is no silicon channel, gate metal or fixed charge, and the layer was put at the interface by hand. The potentials have no explicit long-range electrostatics. PET-MAD's energies favour large dipoles more than r²SCAN's do, so it probably exaggerates differences between layers. The slab's free faces can set its gap. The melt's height is fixed by an assumed volume for each oxide, which the added thickness mostly repeats.", "note": "This is one small glass. Its step scatters from glass to glass by 0.6 to 1.2 V, depending on the layer, so only the mean of many is a prediction. A state's shares are as the DFT code divides it among the atoms, and another division would give other shares.", "zero_of_the_shifts": "The blank only adds HfO₂ to HfO₂, which should shift nothing, yet its vacuum step lies 0.26 ± 0.05 V from that of the stack with no layer, for an unknown cause. So the zero of these shifts is unsure by about that much, and those from the blank were mostly more negative than the measured ones.", "threshold_shift_of_all_cells_V": {"mean": 0.107, "standard_error": 0.062, "cells": 126, "mean_from_the_stack_with_no_layer": 0.369}, "r2SCAN": {"vacuum_step_hafnia_less_silica_eV": -1.596, "slab_gap_eV": 2.891, "highest_filled_state_shares": {"O": 0.95, "Si": 0.0, "Hf": 0.03, "Ga": 0.02, "Nb": 0.0}, "lowest_empty_state_shares": {"O": 0.32, "Si": 0.02, "Hf": 0.03, "Ga": 0.03, "Nb": 0.6}, "threshold_shift_V": -0.309, "largest_force_left_eV_per_angstrom": 0.077, "dopants": {"Ga": {"effective_coordination_number": 3.96, "oxygen_bond_angstrom": 1.873, "share_of_its_oxygens_on_Si": 0.42, "share_of_its_oxygens_on_Hf": 0.42}, "Nb": {"effective_coordination_number": 4.29, "oxygen_bond_angstrom": 1.906, "share_of_its_oxygens_on_Si": 0.33, "share_of_its_oxygens_on_Hf": 0.56}}, "Si_O_Si_bridges": 42, "oxygens_on_one_Si": 12, "O_O_bonds": 0}, "structure_from_the_learned_potentials": {"cell_angstrom": [10.5, 10.5, 29.0], "elements": "O O O O O Si O Si O O O O Si O Si O Si O Si O O O O Si O Si Si Si O Si O O O Si O Si Si O Si Si O O Si O O Si O Si O O O O O O O Si Si O O O O Si O O O O O O Si O O Si O Hf O O O O Hf Hf O O Hf O O Hf O O Hf O Hf O O O O O Hf O Hf O O O O O O O Hf O O O Hf Hf Hf O O Hf O Hf Hf O O O Hf Hf Hf O O O O O O Hf Hf Hf O O Hf O O O O O O Hf O Ga Nb Ga O O O O O O Ga O Ga Nb O O O Ga O O O Ga", "tags": "0001011101010110011000000001011011100000001011011100110001011111101111011222212112112211212122221211222212212112211212122211112221121112111112121111111111111111111111", "positions_angstrom": [[1.98, 3.914, 7.989], [7.871, 2.614, 8.107], [5.545, 5.747, 6.611], [2.978, 9.738, 10.534], [4.013, 0.08, 6.031], [0.886, 2.049, 11.88], [3.334, 4.87, 10.516], [9.916, 6.434, 15.202], [9.98, 6.447, 5.229], [8.395, 3.917, 10.237], [4.756, 4.007, 8.378], [3.808, 0.947, 13.013], [0.583, 4.335, 8.718], [7.032, 9.462, 10.063], [3.553, 8.306, 11.064], [0.914, 9.46, 8.968], [7.845, 2.907, 6.492], [7.561, 3.506, 12.634], [1.974, 0.053, 9.586], [8.814, 4.104, 5.97], [8.344, 1.584, 5.656], [6.611, 7.559, 8.288], [1.002, 4.284, 5.575], [5.262, 9.753, 6.647], [1.362, 9.98, 6.454], [8.335, 0.04, 6.179], [10.143, 5.045, 6.069], [8.833, 4.117, 11.769], [5.351, 8.254, 6.023], [1.731, 4.841, 14.195], [10.172, 3.147, 11.916], [2.798, 0.661, 8.282], [8.866, 5.692, 12.099], [7.672, 10.473, 11.204], [0.522, 1.128, 13.222], [9.176, 7.733, 5.867], [5.084, 4.227, 6.809], [10.095, 8.07, 7.164], [2.203, 3.553, 6.401], [0.196, 9.522, 7.52], [6.27, 3.27, 6.241], [4.989, 9.603, 8.234], [3.845, 2.32, 12.192], [9.394, 0.018, 7.434], [8.381, 1.242, 10.345], [4.557, 3.957, 9.988], [2.123, 1.965, 6.096], [2.033, 5.623, 11.099], [6.435, 0.328, 12.2], [5.84, 4.524, 10.835], [6.756, 10.362, 6.518], [8.835, 9.25, 5.25], [2.358, 7.206, 11.008], [4.153, 8.522, 12.526], [10.26, 2.956, 8.891], [2.582, 0.539, 6.683], [6.294, 7.138, 6.74], [8.831, 5.232, 14.761], [7.734, 7.048, 6.06], [2.278, 2.815, 12.211], [4.806, 7.867, 10.126], [6.116, 4.235, 12.41], [3.301, 4.9, 14.606], [8.883, 7.733, 20.133], [1.169, 1.137, 10.554], [10.331, 5.324, 7.672], [4.286, 2.443, 10.604], [0.834, 5.133, 10.11], [8.747, 2.564, 9.435], [4.853, 3.37, 12.969], [3.7, 4.014, 5.992], [5.89, 8.664, 9.234], [5.187, 7.619, 20.08], [1.879, 7.395, 22.243], [5.377, 0.712, 23.771], [0.129, 1.026, 21.945], [5.376, 3.519, 23.709], [0.185, 7.912, 18.332], [8.88, 2.145, 22.238], [5.273, 1.212, 18.117], [9.144, 2.312, 15.879], [1.877, 0.713, 23.766], [3.847, 3.656, 19.704], [5.066, 1.465, 16.198], [5.38, 8.772, 23.717], [5.38, 7.396, 22.248], [9.34, 6.845, 16.61], [1.822, 10.259, 19.732], [3.63, 10.061, 23.342], [2.015, 7.69, 20.147], [0.131, 10.063, 23.341], [5.618, 6.884, 16.061], [3.628, 1.027, 21.951], [8.879, 5.96, 23.768], [5.374, 5.959, 23.771], [7.133, 8.804, 21.766], [1.791, 1.23, 18.262], [0.129, 6.279, 21.949], [8.578, 0.499, 17.186], [0.38, 5.326, 18.627], [1.877, 5.959, 23.764], [3.628, 6.28, 21.948], [1.875, 3.52, 23.704], [7.128, 6.28, 21.956], [6.417, 3.916, 15.385], [3.622, 3.549, 21.754], [0.126, 4.808, 23.333], [4.52, 4.859, 17.045], [0.128, 8.8, 21.763], [8.057, 4.521, 17.7], [0.003, 3.58, 19.622], [3.625, 4.809, 23.335], [5.378, 2.145, 22.242], [1.896, 0.986, 15.924], [5.458, 10.061, 19.381], [7.13, 10.062, 23.347], [5.484, 2.33, 20.03], [1.878, 2.144, 22.235], [7.033, 8.752, 19.664], [1.882, 8.77, 23.712], [8.878, 3.521, 23.707], [0.124, 3.55, 21.75], [1.817, 6.704, 18.48], [5.151, 6.367, 18.304], [10.395, 9.349, 19.588], [0.003, 0.133, 17.912], [7.127, 3.554, 21.756], [7.129, 1.03, 21.957], [8.88, 8.772, 23.72], [8.95, 2.325, 20.1], [9.548, 10.46, 15.181], [7.127, 4.81, 23.34], [7.34, 3.505, 19.483], [3.595, 9.094, 19.542], [8.465, 10.061, 19.121], [8.884, 0.713, 23.768], [9.004, 6.325, 18.516], [0.473, 2.67, 17.93], [3.139, 5.391, 19.168], [7.306, 8.2, 14.075], [3.577, 2.378, 18.224], [3.638, 8.803, 21.761], [7.047, 7.188, 18.374], [8.88, 7.399, 22.248], [6.147, 5.621, 13.342], [6.234, 8.6, 15.555], [0.33, 1.638, 15.008], [8.166, 3.913, 15.976], [1.605, 5.329, 12.657], [4.782, 9.573, 14.88], [5.665, 4.781, 19.46], [3.497, 10.374, 17.738], [0.956, 5.89, 15.214], [7.147, 9.695, 16.732], [4.986, 10.052, 13.01], [1.011, 3.39, 14.602], [3.745, 0.319, 15.815], [5.063, 5.139, 15.327], [9.738, 7.549, 14.033], [7.237, 1.885, 18.001], [1.863, 2.589, 20.097], [7.883, 6.449, 13.451], [8.788, 4.882, 19.99], [8.843, 9.808, 12.122], [3.561, 7.714, 17.985], [8.939, 9.253, 13.849]]}, "structure_after_r2SCAN": {"cell_angstrom": [10.5, 10.5, 29.0], "elements": "O O O O O Si O Si O O O O Si O Si O Si O Si O O O O Si O Si Si Si O Si O O O Si O Si Si O Si Si O O Si O O Si O Si O O O O O O O Si Si O O O O Si O O O O O O Si O O Si O Hf O O O O Hf Hf O O Hf O O Hf O O Hf O Hf O O O O O Hf O Hf O O O O O O O Hf O O O Hf Hf Hf O O Hf O Hf Hf O O O Hf Hf Hf O O O O O O Hf Hf Hf O O Hf O O O O O O Hf O Ga Nb Ga O O O O O O Ga O Ga Nb O O O Ga O O O Ga", "tags": "0001011101010110011000000001011011100000001011011100110001011111101111011222212112112211212122221211222212212112211212122211112221121112111112121111111111111111111111", "positions_angstrom": [[1.98, 3.914, 7.989], [7.871, 2.614, 8.107], [5.545, 5.747, 6.611], [3.001, 9.796, 10.524], [4.013, 0.08, 6.031], [1.015, 2.152, 11.823], [3.41, 4.872, 10.51], [10.164, 6.703, 14.919], [9.98, 6.447, 5.229], [8.465, 4.014, 10.163], [4.756, 4.007, 8.378], [4.054, 1.063, 13.161], [0.583, 4.335, 8.718], [7.155, 9.513, 9.933], [3.584, 8.372, 11.044], [0.914, 9.46, 8.968], [7.845, 2.907, 6.492], [7.73, 3.658, 12.56], [1.972, 0.07, 9.572], [8.814, 4.104, 5.97], [8.344, 1.584, 5.656], [6.611, 7.559, 8.288], [1.002, 4.284, 5.575], [5.262, 9.753, 6.647], [1.362, 9.98, 6.454], [8.335, 0.04, 6.179], [10.143, 5.045, 6.069], [8.988, 4.252, 11.659], [5.351, 8.254, 6.023], [1.917, 5.016, 14.118], [10.316, 3.268, 11.828], [2.798, 0.661, 8.282], [9.004, 5.845, 11.89], [7.769, 10.513, 11.087], [0.664, 1.25, 13.16], [9.176, 7.733, 5.867], [5.084, 4.227, 6.809], [10.095, 8.07, 7.164], [2.203, 3.553, 6.401], [0.196, 9.522, 7.52], [6.27, 3.27, 6.241], [4.989, 9.603, 8.234], [4.018, 2.404, 12.232], [9.394, 0.018, 7.434], [8.412, 1.331, 10.322], [4.636, 3.972, 9.981], [2.123, 1.965, 6.096], [2.112, 5.676, 11.017], [6.513, 0.338, 12.065], [5.94, 4.59, 10.745], [6.756, 10.362, 6.518], [8.835, 9.25, 5.25], [2.438, 7.247, 10.863], [4.073, 8.608, 12.548], [10.26, 2.956, 8.891], [2.582, 0.539, 6.683], [6.294, 7.138, 6.74], [9.127, 5.451, 14.488], [7.734, 7.048, 6.06], [2.445, 2.842, 12.184], [4.929, 7.98, 10.224], [6.279, 4.361, 12.311], [3.483, 5.069, 14.493], [9.259, 8.099, 19.657], [1.232, 1.211, 10.513], [10.331, 5.324, 7.672], [4.454, 2.46, 10.645], [0.89, 5.156, 10.08], [8.756, 2.622, 9.413], [5.026, 3.508, 12.94], [3.7, 4.014, 5.992], [5.951, 8.707, 9.214], [5.532, 7.998, 19.627], [2.239, 7.789, 21.764], [5.736, 1.106, 23.292], [0.488, 1.42, 21.466], [5.736, 3.913, 23.23], [0.548, 8.276, 17.788], [9.24, 2.539, 21.759], [5.595, 1.516, 17.71], [9.357, 2.511, 15.616], [2.236, 1.107, 23.287], [4.196, 4.039, 19.215], [5.457, 1.753, 15.775], [5.74, 9.166, 23.238], [5.74, 7.79, 21.769], [9.451, 7.245, 16.215], [2.174, 10.634, 19.317], [3.99, 10.455, 22.864], [2.286, 8.088, 19.652], [0.49, 10.457, 22.862], [5.893, 7.026, 15.801], [3.988, 1.421, 21.472], [9.239, 6.354, 23.289], [5.734, 6.353, 23.292], [7.493, 9.198, 21.287], [2.184, 1.578, 17.846], [0.488, 6.673, 21.47], [8.85, 0.764, 16.912], [0.72, 5.685, 18.158], [2.237, 6.353, 23.285], [3.988, 6.674, 21.469], [2.235, 3.914, 23.225], [7.488, 6.674, 21.477], [6.695, 4.114, 15.14], [3.982, 3.943, 21.275], [0.486, 5.202, 22.854], [4.833, 5.016, 16.859], [0.488, 9.194, 21.284], [8.412, 4.814, 17.343], [0.36, 3.929, 19.12], [3.985, 5.203, 22.856], [5.737, 2.539, 21.763], [2.279, 1.242, 15.609], [5.786, 10.442, 19.075], [7.49, 10.456, 22.868], [5.814, 2.698, 19.572], [2.237, 2.538, 21.756], [7.375, 9.137, 19.128], [2.242, 9.164, 23.233], [9.237, 3.915, 23.228], [0.484, 3.944, 21.271], [2.16, 7.066, 17.974], [5.474, 6.688, 17.973], [10.817, 9.656, 19.134], [0.344, 0.529, 17.466], [7.487, 3.948, 21.277], [7.489, 1.424, 21.478], [9.24, 9.166, 23.241], [9.319, 2.687, 19.618], [9.698, 10.608, 15.021], [7.487, 5.204, 22.861], [7.675, 3.849, 19.08], [3.941, 9.455, 19.092], [8.889, 10.443, 18.827], [9.243, 1.107, 23.289], [9.345, 6.662, 18.135], [0.873, 3.026, 17.402], [3.45, 5.799, 18.817], [7.605, 8.334, 13.951], [3.926, 2.71, 17.771], [3.997, 9.197, 21.282], [7.377, 7.449, 18.005], [9.24, 7.793, 21.77], [6.314, 5.8, 13.151], [6.555, 8.764, 15.442], [0.58, 1.833, 14.935], [8.445, 4.125, 15.665], [1.711, 5.433, 12.576], [5.123, 9.702, 14.742], [6.016, 5.152, 19.151], [3.875, 10.708, 17.372], [1.18, 6.113, 15.11], [7.312, 9.874, 16.758], [5.142, 10.022, 12.892], [1.188, 3.577, 14.479], [4.108, 0.695, 15.294], [5.3, 5.281, 15.124], [10.111, 7.76, 13.7], [7.545, 2.193, 17.624], [2.209, 2.967, 19.618], [8.06, 6.61, 13.244], [9.156, 5.232, 19.592], [8.98, 9.891, 11.956], [3.917, 8.056, 17.539], [9.233, 9.399, 13.671]]}, "run_times": ["melt and quench of 2 cells with the learned potential PET-MAD, 64 runs (166 atoms): 2,062 to 4,913 s each on 4 vCPUs (AMD EPYC, Intel Xeon).", "r²SCAN relaxation, 128 runs (166 atoms): 105 to 1,262 s each on 16 vCPUs (AMD EPYC, Intel Xeon).", "HSE06 single point, 4 runs (166 atoms): 441 to 734 s each on 16 vCPUs (AMD EPYC)."]}